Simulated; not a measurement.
{"formula": "Ca4Bi6O13", "space_group": "Amm2", "property": "surface energy and band edges", "of": {"face": "(1 2 0)", "termination": "3 O, with Ca at 0.67 Å beneath it as cut"}, "method": {"name": "r²SCAN on a slab, with HSE06 for the band edges that are marked so", "program": "dft", "known_error": "In our tests on ten faces, ionisation energies were on average 0.4 eV off in HSE06 and 0.8 in r²SCAN, and up to 1.1 and 1.7 too low (MgO), and seven faces' affinities 0.3 and 0.4 eV off on average, and up to 0.9 and 1.2; the surface energy is untested."}, "notes": ["The cut breaks 8.9 Ca–O (2.39 to 2.50 Å) and 5.9 Bi–O (2.22 to 2.41 Å) bonds per nm², for the two new faces together.", "The slab is bare and stoichiometric. A learned potential (PET-OMat) chose its cut and starting positions, from which r²SCAN relaxed it, with its middle held. A reconstruction may have been missed.", "The remaining notes are on the crystal's structure and ground state.", "With spin–orbit coupling a gap in r²SCAN is usually too narrow, so it needn't be nearer the real one than the gap without."], "caution": "Some of these results are doubtful; see the notes after them.", "values": {"surface_energy_J_per_m2": 0.66, "ionisation_energy_eV": 5.45, "electron_affinity_eV": 3.18, "ionisation_energy_hse06_eV": 5.95, "electron_affinity_hse06_eV": 3.05, "gap_at_face_eV": 2.27, "tensile_surface_stress_averaged_over_directions_N_per_m": -0.3, "outer_atoms_move_out_from_slab_middle_A": {"O": {"least": -0.39, "greatest": -0.18}}}, "structure": {"cell": {"a": 7.229, "b": 17.476, "c": 5.935}, "sites": [["Ca", "8f", 0.2469, 0.2147, 0], ["Bi", "4c", 0.2722, 0, 0.0705], ["Bi", "4d", 0, 0.1118, 0.5495], ["Bi", "4e", 0.5, 0.1137, 0.5578], ["O", "2a", 0, 0, 0.1677], ["O", "4d", 0, 0.217, 0.7157], ["O", "4e", 0.5, 0.2203, 0.7059], ["O", "8f", 0.2432, 0.1536, 0.3559], ["O", "8f", 0.267, 0.0895, 0.84]], "relaxed_in": "r²SCAN", "starting_structure": "a calculated one from the Alexandria database", "slab": {"atoms": 69, "thickness_A": 16.7, "surface_cell": {"a": 5.93, "b": 11.72, "gamma": 104.7}}}, "ground_state": {"method": "r²SCAN", "program": "dft", "energy_above_hull_meV_per_atom": 4, "magnetic_order": "none"}, "notes_on_the_results": {"notes": ["The surface stress isn't converged with thickness: a thinner slab gives -0.6 N/m.", "The values leave out spin–orbit coupling, which takes the crystal's gap from 2.27 to 2.15 eV, and can move both band edges.", "The remaining notes are on the crystal's structure and ground state.", "Without spin–orbit coupling, a wide gap in r²SCAN of an oxide of Bi is typically within about 10% of the measured edge of absorption."]}, "run_times": {"this_property": ["The learned potential PET-OMat, first guess at the structure, which DFT may not use (23 atoms): 9 s on 4 vCPUs (AMD EPYC).", "The learned potential PET-OMat, screening and relaxations of candidate slabs, 4 runs: from 1.8 min (at most 128 atoms, 1 face) to 5.2 min (at most 128 atoms, 13 faces) on 16 vCPUs, summing to 13 min.", "r²SCAN relaxation in a fixed cell, 5 runs (cell with vacuum): from 33 s (46 atoms, 9 k-points, 8 steps) to 60 s (69 atoms, 9 k-points, 9 steps) on 16 vCPUs (AMD EPYC), summing to 3.9 min.", "r²SCAN single point, 7 runs: from 17 s (46 atoms, 24 k-points) to 53 s (69 atoms, 16 k-points, cell with vacuum) on 16 vCPUs (AMD EPYC), summing to 3.7 min.", "r²SCAN single point, 2 runs (23 atoms): 31 s (4×4×4 k-mesh) and 32 s (40 k-points) on 4 vCPUs (AMD EPYC).", "r²SCAN single point with band energies, 2 runs (69 atoms, bands at 18 k-points, cell with vacuum): 99 s (16 k-points) and 1.9 min (8 k-points) on 16 vCPUs (AMD EPYC).", "r²SCAN single point with band energies, 2 runs (23 atoms, 36 k-points, bands at 1 k-point): 21 to 22 s each on 4 vCPUs (AMD EPYC).", "HSE06 single point with band energies (23 atoms, 36 k-points, bands at 3 k-points): 49 s on 16 vCPUs (AMD EPYC).", "HSE06 single point (46 atoms, 9 k-points, cell with vacuum): 2.1 min on 16 vCPUs (AMD EPYC).", "Together these used 7.3 vCPU-hours.", "These runs were for 3 cuts of its faces together."]}}